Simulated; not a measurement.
{"formula": "Ba2InGa4Al3", "space_group": "P-4m2", "property": "surface energy and work function", "of": {"face": "(0 0 1)", "terminations": ["Al, with 2 Ga at 1.35 Å beneath it as cut", "Ba, with Ga at 1.30 Å beneath it as cut"]}, "method": {"name": "r²SCAN on a slab", "program": "dft", "known_error": "In our r²SCAN tests, work functions were 0.2 eV too low on average and up to 0.7 (37 faces of 16 crystals), and five elements' mean surface energies within 21% of measurement; compounds' are untested."}, "notes": ["The surface stress is rough: in our test on one face of a metal, it went from 0.8 to 1.9 N/m with the mesh and the thickness.", "The cut breaks 18.8 Ba–Al (3.52 Å), 18.8 Ba–Ga (3.53 Å) and 4.7 Ga–Al (2.62 Å) bonds per nm², for the two new faces together.", "The slab's two sides differ, so its energy and stress are their means, and any pair of numbers is in the order of the terminations.", "The slab is bare and stoichiometric. A learned potential (PET-OMat) chose its cut and starting positions, from which r²SCAN relaxed it, with its middle held. A reconstruction may have been missed, and no other thickness was tried."], "structure": {"cell": {"a": 4.616, "c": 11.05}, "sites": [["Ba", "2g", 0, 0.5, 0.258], ["In", "1a", 0, 0, 0], ["Ga", "1c", 0.5, 0.5, 0.5], ["Ga", "1d", 0, 0, 0.5], ["Ga", "2g", 0, 0.5, 0.8599], ["Al", "1b", 0.5, 0.5, 0], ["Al", "2g", 0, 0.5, 0.6226]], "relaxed_in": "r²SCAN", "starting_structure": "a calculated one from the Alexandria database", "slab": {"atoms": 10, "thickness_A": 11.1, "surface_cell": {"a": 4.62, "b": 4.62, "gamma": 90.0}}}, "values": {"mean_surface_energy_J_per_m2": 1.01, "work_function_eV": [3.9, 2.0], "mean_tensile_surface_stress_averaged_over_directions_N_per_m": 0.3, "outer_atoms_move_out_from_slab_middle_A": [{"Al": -0.2}, {"Ba": -0.17}]}, "ground_state": {"method": "r²SCAN", "program": "dft", "energy_above_hull_meV_per_atom": 23, "magnetic_order": "none"}, "notes_on_the_results": {"notes": ["Another cut of this face gives 1.0 J/m², as the mean of its two sides."]}, "run_times": {"this_property": ["The learned potential PET-OMat, first guess at the structure, which DFT may not use (10 atoms): 10 s on 4 vCPUs (AMD EPYC).", "The learned potential PET-OMat, screening and relaxations of candidate slabs, 3 runs (at most 112 atoms): from 33 s (1 face) to 6.0 min (13 faces) on 16 vCPUs (AMD EPYC), summing to 7.5 min.", "r²SCAN relaxation in a fixed cell, 4 runs (cell with vacuum): from 15 s (10 atoms, 64 k-points, 4 steps) to 67 s (40 atoms, 18 k-points, 5 steps) on 16 vCPUs, summing to 3.4 min.", "r²SCAN single point, 7 runs: from 13 s (10 atoms, 864 k-points) to 67 s (40 atoms, 45 k-points, cell with vacuum) on 16 vCPUs, summing to 4.3 min.", "r²SCAN single point (10 atoms, 144 k-points, cell with vacuum): 67 s on 4 vCPUs (Intel Xeon).", "Together these used 4.1 vCPU-hours.", "These runs were for 4 cuts of its faces together."]}}